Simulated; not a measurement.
{"formula": "Cu5O2(AsO4)2", "space_group": "P-1", "property": "lattice thermal conductivity", "of": {"temperature_K": 300}, "method": {"name": "the phonons' Boltzmann equation with three-phonon, four-phonon and isotope scattering but none by spins, and wave-like tunnelling between branches, on forces from r²SCAN", "program": "The DFT code, phono3py 4.13 and FourPhonon 1.3, with our own scripts for the force constants", "known_error": "In our test of r²SCAN near 300 K on 7 crystals with such strongly damped phonons, it was typically a factor of 1.4 from the measured value, and mostly too low. None of those was a metal or a magnet, or held hydrogen."}, "notes": ["The crystal is taken as perfectly ordered, and any mixing of its elements on one kind of site, as in a solid solution, would usually lower the conductivity, and greatly if their masses differ widely.", "The conductivity is a mean over directions, for the perfect lattice as it is at 0 K, whether or not that survives to this temperature.", "The force constants were fitted to the forces in 70 randomly displaced supercells, with Born charges found by perturbation theory with PBEsol+U, on the crystal as relaxed in that, with a U of 7 eV on Cu.", "The forces are those of the antiferromagnetic state that was calculated, at 0 K. Heat that the spins carry is left out, and so is their scattering of phonons. That scattering would lower the lattice's part, above all where the spins are disordered. In our test at 300 K, MnF₂, MnO and MnTe, and NiO and Fe₂O₃ with a U, came out at 0.7 to 1.4 times their measured conductivities, but Cr₂O₃ at 3.4 times.", "The strongest bonds set the cubic forces' share, which says little of a loosely held atom.", "The carriers' medians are weighted by the heat that each mode carries, and that of the free path needn't be the product of the other two. These medians follow whichever modes still carry the heat, so more scattering can raise them.", "The carriers' speed along a direction is only its part that way, and the figures that name no direction are of the mean.", "Branches are counted from the lowest at each wavevector.", "The phonons' mesh has 441 wavevectors, and a listed mode's share of the heat is that of all its equivalent wavevectors together. The modes nearest Γ also stand for the longer waves that the mesh misses, so their shares, and those of the lowest frequencies, depend on the mesh. The four-phonon rates are sampled at random, so the lifetime and share of a mode that is scattered mostly that way can be far off.", "Tunnelling between branches is in the conductivity, and is left out of the shares of the heat and of the medians.", "The grains' walls are taken to scatter every phonon. The values by axis within one grain have the bulk crystal's tunnelling.", "An element's sites are numbered in the order in which the structure lists them.", "The heat capacity and the diffusivity too are the vibrations' alone.", "Wavevectors q are in the reciprocal axes of the conventional cell.", "The remaining notes are on the crystal's structure and ground state.", "r²SCAN can choose the wrong magnetic order, or give one to a crystal that really has none."], "caution": "Some of these results are doubtful; see the notes after them.", "structure": {"cell": {"a": 5.133, "b": 6.236, "c": 6.3, "alpha": 100.51, "beta": 96.12, "gamma": 95.13}, "sites": [["Cu", "1a", 0, 0, 0], ["Cu", "2i", 0.1396, 0.6632, 0.2206], ["Cu", "2i", 0.2586, 0.1238, 0.5563], ["As", "2i", 0.4088, 0.6636, 0.7716], ["O", "2i", 0.0174, 0.9424, 0.2849], ["O", "2i", 0.1962, 0.436, 0.6655], ["O", "2i", 0.2838, 0.3902, 0.1508], ["O", "2i", 0.2924, 0.8079, 0.9912], ["O", "2i", 0.4215, 0.8164, 0.5723]], "relaxed_in": "r²SCAN", "starting_structure": "a calculated one from the Materials Project"}, "values": {"conductivity_W_per_m_K": 2.4, "conductivity_by_axis_W_per_m_K": {"a": 3.0, "b": 2.3, "c": 2.2}, "principal_conductivities_W_per_m_K": [1.3, 2.4, 3.4], "isotopically_pure_conductivity_W_per_m_K": 2.4, "conductivity_in_100_nm_grains_W_per_m_K": 2.0, "conductivity_by_axis_within_one_100_nm_grain_W_per_m_K": {"a": 2.4, "b": 1.9, "c": 1.8}, "frequency_below_which_heat_is_carried_in_100_nm_grains_cm-1": {"50%": 69, "90%": 233}, "percent_of_heat_by_the_lowest_three_branches_in_100_nm_grains": 54, "lattice_thermal_diffusivity_mm2_per_s": 0.87, "isochoric_heat_capacity_MJ_per_m3_K": 2.73, "heat_carriers": {"median_free_path_nm": 15, "median_speed_km_per_s": 2.5, "median_lifetime_ps": 4.2, "percent_of_heat_capacity_that_carries_half_the_heat": 0.63}, "heat_carriers_along_the_best_direction": {"median_speed_km_per_s": 2.1, "median_lifetime_ps": 4.3, "percent_of_heat_capacity_that_carries_half_the_heat": 0.45}, "heat_carriers_along_the_worst_direction": {"median_speed_km_per_s": 1.5, "median_lifetime_ps": 8.5, "percent_of_heat_capacity_that_carries_half_the_heat": 0.23}, "frequency_below_which_heat_is_carried_cm-1": {"50%": 50, "90%": 204}, "percent_of_heat_by_frequency_cm-1": {"0 to 50": 50, "50 to 100": 20, "100 to 150": 13, "150 to 200": 6, "200 to 250": 3, "250 to 300": 2, "over 300": 5}, "percent_of_heat_by_branch": {"1": 25, "2": 24, "3": 15, "4": 4, "5": 2, "6": 3, "7 to 51": 28}, "modes_that_carry_the_most_heat": [{"branch": 3, "at": "q = (1/9, 0, 0)", "equivalent_wavevectors": 2, "frequency_cm-1": 40, "speed_km_per_s": 6.5, "lifetime_ps": 12, "percent_of_heat": 4.4}, {"branch": 1, "at": "q = (1/9, 0, 0)", "equivalent_wavevectors": 2, "frequency_cm-1": 19, "speed_km_per_s": 2.7, "lifetime_ps": 55, "percent_of_heat": 3.7}, {"branch": 2, "at": "q = (0, 1/7, 0)", "equivalent_wavevectors": 2, "frequency_cm-1": 28, "speed_km_per_s": 3.5, "lifetime_ps": 26, "percent_of_heat": 3.1}, {"branch": 3, "at": "q = (0, 0, 1/7)", "equivalent_wavevectors": 2, "frequency_cm-1": 43, "speed_km_per_s": 6.1, "lifetime_ps": 8.5, "percent_of_heat": 3.0}, {"branch": 2, "at": "q = (1/9, 0, 0)", "equivalent_wavevectors": 2, "frequency_cm-1": 25, "speed_km_per_s": 3.5, "lifetime_ps": 25, "percent_of_heat": 2.8}, {"branch": 2, "at": "q = (0, 0, 1/7)", "equivalent_wavevectors": 2, "frequency_cm-1": 24, "speed_km_per_s": 3.2, "lifetime_ps": 23, "percent_of_heat": 2.3}, {"branch": 1, "at": "q = (0, 1/7, 0)", "equivalent_wavevectors": 2, "frequency_cm-1": 21, "speed_km_per_s": 2.6, "lifetime_ps": 34, "percent_of_heat": 2.2}, {"branch": 1, "at": "q = (0, 0, 1/7)", "equivalent_wavevectors": 2, "frequency_cm-1": 18, "speed_km_per_s": 2.3, "lifetime_ps": 39, "percent_of_heat": 2.0}], "heat_capacity_weighted_anharmonic_linewidth_percent_of_frequency": 4.3, "cubic_forces_at_classical_thermal_displacements_percent_of_harmonic": 18, "four_phonon_percent_of_heat_carrying_phonons_scattering": 27, "tunnelling_percent_of_conductivity": 21}, "ground_state": {"method": "r²SCAN", "program": "dft", "energy_above_hull_meV_per_atom": 15, "magnetic_order": "antiferromagnetic"}, "notes_on_the_results": {"notes": ["The direction of the lowest principal value lies 38° from the normal to a and b.", "The conductivity would be 43% higher without four-phonon scattering, and unchanged in the relaxation-time approximation.", "Our own correction for the longest sound waves, which phono3py's mesh samples poorly, gives 13% of the conductivity.", "Tunnelling isn't calculated again for the mean values without four-phonon scattering, with one isotope of each element and in grains, but is held at 0.51 W/(m K).", "By the fitted force constants, the lowest optical mode at Γ is 69 cm⁻¹, with 80% of its kinetic energy on Cu (45% on Cu3 and 30% on Cu2) and 16% on O; and the lowest mode of the waves that double the cell, at q = (0, 1/2, 0), is 38 cm⁻¹, with 68% of its kinetic energy on Cu (55% on Cu3 and 10% on Cu1), 19% on O and 13% on As. Under 40 cm⁻¹ the fit can be off by tens of cm⁻¹, and can hide a weak instability.", "At 300 K its phonons are strongly damped. Heat then also shifts their frequencies, which is left out, and can change the value by a third or more.", "A separate calculation of its harmonic spectrum, by frozen waves, found no imaginary mode at its own wavevectors.", "The remaining notes are on the crystal's structure and ground state.", "Without a U, the gap in r²SCAN of a compound with moments on an open d shell can be several times too narrow."]}, "run_times": {"this_property": ["Drawing of randomly displaced supercells: 6 s on 4 vCPUs (AMD EPYC).", "r²SCAN single point, 74 runs (spin-polarised): from 23 s (102 atoms, 4 k-points) to 5.2 min (170 atoms, 6 k-points) on 16 vCPUs (AMD EPYC), summing to 2.5 h.", "PBEsol+U single point, 3 runs (34 atoms, spin-polarised): from 11 s (24 k-points) to 31 s (96 k-points) on 16 vCPUs (AMD EPYC), summing to 58 s.", "PBEsol+U search for the lowest filling of the orbitals (34 atoms, 8 k-points, spin-polarised, light settings): 31 s on 4 vCPUs (AMD EPYC).", "PBEsol+U relaxation (34 atoms, 24 k-points, spin-polarised, 8 steps): 33 s on 16 vCPUs (AMD EPYC).", "PBEsol+U single point with band energies, 2 runs (34 atoms, 96 k-points, spin-polarised): 85 s (bands at 22 k-points) and 87 s (bands at 112 k-points) on 16 vCPUs.", "PBEsol+U DFPT permittivity and Born charges with their ground state (34 atoms, 60 k-points, 96-point k-mesh for the field's response in a reduced basis, spin-polarised): 14 min on 32 vCPUs (AMD EPYC).", "phono3py and FourPhonon, phonon Boltzmann transport with three-phonon scattering and randomly sampled four-phonon processes, after a fit of force constants to given forces (17 atoms, 441 three-phonon q-points): 14 min on 16 vCPUs (Intel Xeon).", "Together these used 52 vCPU-hours."]}}